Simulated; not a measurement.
{"formula": "CsYbCl3", "space_group": "Pm-3m", "property": "infrared spectrum", "method": {"name": "r²SCAN+rVV10, from the harmonic vibrations at Γ and the Born charges, with the response to a field in r²SCAN", "program": "dft", "known_error": "In our tests of r²SCAN on 200 measured infrared and Raman lines of 41 crystals, half of the frequencies were within 1.6% and nine in ten within 7%, soft ones worst, but no intensity was compared with a measurement."}, "notes": ["By symmetry, the optical modes are 3T1u, seen in infrared spectra alone; and T2u, seen in neither.", "Only a few kinds of bond are examined in naming a mode's motion, so it may also stretch others.", "The lines are at their harmonic, transverse frequencies. Stability away from Γ wasn't calculated. Intensities are areas, averaged over directions and for a mole of the formula as it's written. A relative one has the largest as 100, and is null where symmetry forbids the line. Only the main shares of the kinetic energy are given.", "The remaining notes are on the crystal's structure and ground state.", "r²SCAN binds trivalent Yb too weakly, by about 0.6 eV for each Yb atom beyond its usual error, and divalent YbCl₂ by 0.4, in our tests against measurement.", "r²SCAN puts ytterbium's filled 4f states too high, so the real gap may be much wider than r²SCAN's.", "With spin–orbit coupling a gap in r²SCAN+rVV10 is usually too narrow, so it needn't be nearer the real one than the gap without."], "caution": "Some of these results are doubtful; see the notes after them.", "values": {"infrared_active_lines": 3, "strongest_line_cm-1": 251, "its_intensity_km_per_mol": 309, "total_intensity_km_per_mol": 578, "highest_polar_longitudinal_frequency_cm-1": 274, "lines": [{"frequency_cm-1": 48, "symmetry": "T1u", "relative_intensity": 11, "raman_active": false, "kinetic_energy": "Cs 67%, Yb 26%"}, {"frequency_cm-1": 71, "symmetry": "T2u", "relative_intensity": null, "raman_active": false, "kinetic_energy": "Cl 100%"}, {"frequency_cm-1": 82, "symmetry": "T1u", "relative_intensity": 76, "raman_active": false, "kinetic_energy": "Cl 77%, Yb 22%"}, {"frequency_cm-1": 251, "symmetry": "T1u", "relative_intensity": 100, "raman_active": false, "kinetic_energy": "Cl 90%", "motion": "stretches Yb–Cl"}]}, "structure": {"cell": {"a": 5.361}, "sites": [["Cs", "1a", 0, 0, 0], ["Yb", "1b", 0.5, 0.5, 0.5], ["Cl", "3c", 0, 0.5, 0.5]], "relaxed_in": "r²SCAN+rVV10", "starting_structure": "a calculated one from the Materials Project"}, "ground_state": {"method": "r²SCAN+rVV10", "program": "dft", "energy_above_hull_meV_per_atom": 0, "magnetic_order": "none"}, "notes_on_the_results": {"notes": ["The Born charges, as means over directions and each element's atoms, are 1.34 for Cs, 2.42 for Yb and −1.25 for Cl. A line's dipole needn't follow from the mean Born charges, since their principal values run from −1.90 to −0.93 for Cl. A flat surface's strongest phonon polariton, at which the permittivity is −1, lies at 269 cm⁻¹.", "Spin–orbit coupling more than halves the gap in r²SCAN+rVV10, so these values, which leave it out, may be far off."]}, "run_times": {"this_property": ["r²SCAN+rVV10 finite-difference Γ-point phonons with their ground state (5 atoms, 128 k-points): 40 s on 16 vCPUs (AMD EPYC).", "r²SCAN DFPT permittivity and Born charges with their ground state (5 atoms, 128 k-points, 128-point k-mesh for the field's response in a reduced basis, 432-point k-mesh for the sum of the electric susceptibility): 63 s on 4 vCPUs (AMD EPYC).", "Together these used 15 vCPU-minutes."]}}